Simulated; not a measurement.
{"formula": "Cr2Ni13", "space_group": "P-1", "property": "relaxed structure and formation energy", "method": {"name": "r²SCAN", "program": "dft", "known_error": "On magnetic metals in our tests, it missed measured formation enthalpies by 0.08 eV per atom and volumes by 2% on average. Its competing phases and elements may have used any of our builds. Put on one zero, their energies agreed within 0.13 meV per atom in nine of ten, but about one magnetic run in fifty ended in another state."}, "notes": ["A learned potential took the relaxation's first steps, and DFT finished it. No distortion of lower symmetry was looked for, except any that an order of spins or orbitals brings, so the crystal may be unstable against one.", "The hull is built from a list of measured and predicted phases of these elements, in the same method. Most of those were relaxed by a learned potential and then loosely by DFT, which in a few left the potential's cell as it was.", "In our tests the cohesive energies of 22 transition metals missed by 0.4 eV per atom on average, and a compound carries its elements' errors in proportion.", "The states at the Fermi level are averaged over about 0.1 eV.", "A label such as Ni1 counts that element's sites, in the structure's order.", "The formation energy is relative to antiferromagnetic bcc Cr and ferromagnetic fcc Ni.", "Our list of phases has no other structure of this formula, so none was compared.", "r²SCAN puts the magnetic metals Cr, Fe and Co too low in energy beside many of their compounds, so one that has been made can seem unstable, most of all where that element is among its competing phases. In our tests, the formation energies of CoSb, Co₂P, Zr₂Co, HfCo₂, FeGe, FeSi and Cr₃Si lay about 0.1 to 0.2 eV per atom above measured ones, but those of Pt's alloys with Cr or Fe (CrPt₃, FePt, FePt₃ and Fe₃Pt) lay about as far below.", "r²SCAN can give a metal moments that are too large, or that the real one lacks, and can choose the wrong order."], "caution": "Some of these results are doubtful; see the notes after them.", "values": {"formation_energy_eV_per_atom": 0.038, "energy_above_hull_meV_per_atom": 38, "cohesive_energy_eV_per_atom": 4.46, "band_gap_eV": 0.0, "states_at_fermi_level_per_eV_per_atom": 1.16, "unenhanced_sommerfeld_coefficient_mJ_per_K2_per_mol_of_atoms": 2.73, "density_g_per_cm3": 8.88, "volume_Å3_per_atom": 10.8, "magnetic_order": "ferrimagnetic", "kind_of_order_is_decided_in_this_method": false, "net_moment_μB_per_formula_unit": 6.87, "dimensions_of_bonding": 3, "is_polar": false, "nearest_neighbours_Å": {"Ni–Ni": 2.44, "Cr–Ni": 2.47}, "neighbours": {"Cr": "12 Ni at 2.47 to 2.50 Å [cuboctahedron]", "Ni1, Ni2, Ni3 and Ni6": "10 Ni at 2.44 to 2.53 Å and 2 Cr at 2.47 to 2.50 Å [cuboctahedron]", "Ni4 and Ni7": "11 Ni at 2.45 to 2.50 Å and 1 Cr at 2.50 Å [cuboctahedron]", "Ni5": "9 Ni at 2.46 to 2.51 Å and 3 Cr (2 at 2.48 and 1 at 2.49 Å) [cuboctahedron]"}, "shortest_distances_of_other_pairs_Å": {"Cr–Cr": 3.48}, "lowest_mixture_of_other_formulas": [{"formula": "Ni", "share_of_atoms": 0.867}, {"formula": "Cr", "share_of_atoms": 0.133}], "energy_above_that_mixture_meV_per_atom": 38}, "structure": {"cell": {"a": 4.307, "b": 6.075, "c": 6.559, "alpha": 71.87, "beta": 83.76, "gamma": 89.77}, "sites": [["Cr", "2i", 0.1333, 0.269, 0.1993], ["Ni", "1a", 0, 0, 0], ["Ni", "2i", 0.0672, 0.1354, 0.6023], ["Ni", "2i", 0.2026, 0.4023, 0.7954], ["Ni", "2i", 0.268, 0.537, 0.4005], ["Ni", "2i", 0.3326, 0.669, 1.0014], ["Ni", "2i", 0.4012, 0.8031, 0.5982], ["Ni", "2i", 0.4679, 0.9319, 0.1996]], "relaxed_in": "r²SCAN", "before_relaxation": {"source": "a calculated one from the Alexandria database", "space_group": "P-1", "cell": {"a": 4.314, "b": 6.094, "c": 6.577, "alpha": 71.94, "beta": 83.7, "gamma": 89.7}, "sites": [["Cr", "2i", 0.1342, 0.2684, 0.203], ["Ni", "1a", 0, 0, 0], ["Ni", "2i", 0.0672, 0.1317, 0.6007], ["Ni", "2i", 0.1974, 0.4005, 0.8019], ["Ni", "2i", 0.2665, 0.5331, 0.3975], ["Ni", "2i", 0.3311, 0.6659, 0.9984], ["Ni", "2i", 0.3987, 0.7992, 0.6013], ["Ni", "2i", 0.4612, 0.9362, 0.1996]]}}, "notes_on_the_results": {"notes": ["The relaxed crystal is itself among the listed phases, one from Alexandria.", "The magnetic order is undecided, since the lowest states are too close to rank with confidence.", "In its magnetic order, a distortion shifts atoms by up to 0.02 Å, which is averaged out in the structure that is given."]}, "run_times": {"relaxation_and_ground_state": ["The learned potential PET-OMat, first guess at the structure, which DFT may not use (15 atoms): 16 s on 4 vCPUs (Intel Xeon).", "r²SCAN single point, 13 runs: from 23 s (15 atoms, 200 k-points, light settings) to 6.9 min (30 atoms, 120 k-points, spin-polarised, light settings) on 4 vCPUs, summing to 35 min.", "r²SCAN single point, 6 runs (spin-polarised): from 23 s (15 atoms, 210 k-points, light settings) to 2.4 min (30 atoms, 288 k-points) on 16 vCPUs (AMD EPYC), summing to 5.6 min.", "r²SCAN single point (15 atoms, 240 k-points, spin-polarised, light settings): 3 s on one H100 GPU.", "r²SCAN relaxation (15 atoms, 240 k-points, spin-polarised, 6 steps): 68 s on 16 vCPUs (AMD EPYC).", "r²SCAN relaxation (30 atoms, 150 k-points, spin-polarised, 5 steps): 9 s on one H100 GPU.", "r²SCAN single point, 2 runs (spin-polarised, light settings): 14 min (15 atoms, 200 k-points) and 18 min (30 atoms, 105 k-points) on 4 vCPUs (Intel Xeon).", "r²SCAN single point, 2 runs (30 atoms, 100 k-points, spin-polarised, light settings): 7.7 to 9.6 min each on 32 vCPUs (AMD EPYC).", "r²SCAN single point, 3 runs (30 atoms, 105 k-points, spin-polarised, light settings): 23 s to 4.0 min each on one H100 GPU, summing to 7.7 min.", "r²SCAN single point (30 atoms, 120 k-points, spin-polarised, light settings): 1.8 min on 16 vCPUs (AMD EPYC).", "r²SCAN single point, with its SCF unconverged (30 atoms, 105 k-points, spin-polarised, light settings): 3.0 min on 16 vCPUs (AMD EPYC 9R45).", "r²SCAN single point, with its SCF unconverged (30 atoms, 105 k-points, spin-polarised, light settings): 35 min on 4 vCPUs (AMD EPYC).", "r²SCAN single point with band energies, 3 runs (30 atoms, 288 k-points, spin-polarised): from 2.8 min (bands at 129 k-points) to 5.0 min (bands at 128 k-points) on 16 vCPUs (AMD EPYC), summing to 12 min.", "Together these used 22 vCPU-hours and 7.9 min of an H100."]}}